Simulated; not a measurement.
{"formula": "K3Y3PaS8", "space_group": "R-3m", "property": "relaxed structure and formation energy", "method": {"name": "r²SCAN+rVV10", "program": "dft", "known_error": "On compounds of Pa to Cm in our tests, with or without rVV10, it missed over 50 measured formation enthalpies by 0.07 to 0.08 eV per atom and 147 volumes by 2.2% on average. Its competing phases and elements may have used any of our builds. Put on one zero, their energies agreed within 0.13 meV per atom in nine of ten, but about one magnetic run in fifty ended in another state."}, "notes": ["A learned potential took the relaxation's first steps, and DFT finished it. No distortion of lower symmetry was looked for, except any that an order of spins or orbitals brings, so the crystal may be unstable against one.", "The values with spin–orbit coupling rest on a further run, with no atom moved and the spins started along c. All the others leave it out. With Pa to Cm we haven't tested the coupling's effect on the formation energy against measurement, and it can differ much between functionals and between programs.", "The hull is built from a list of measured and predicted phases of these elements, in the same method. Most of those were relaxed by a learned potential and then loosely by DFT, which in a few left the potential's cell as it was.", "In our tests the cohesive energies of 22 transition metals missed by 0.4 eV per atom on average, and a compound carries its elements' errors in proportion.", "In our tests the cohesive energies of Th to Cm missed by up to 1 eV per atom.", "A label such as S1 counts that element's sites, in the structure's order.", "The formation energy is relative to bcc K, hcp Y (ferromagnetic in r²SCAN+rVV10, unlike the real metal; the moments lower that metal by about 40 meV per Y atom), tetragonal Pa and orthorhombic S₈.", "Our list of phases has no other structure of this formula, so none was compared.", "Few compounds of Pa have been made, so a missing competing phase is likelier than usual.", "A partly filled 5f shell has several states in r²SCAN, and a calculation can end in one that is up to 0.1 eV per atom above the lowest, with another gap and another ranking of the magnetic orders.", "The moments on protactinium are the spins alone, without the orbital moment, which opposes the spin and is usually as large or larger. The real moments on protactinium, and their order, may be quite different, or they may vanish.", "Protactinium has no stable isotope, so this crystal is radioactive.", "With spin–orbit coupling a gap in r²SCAN+rVV10 is usually too narrow, so it needn't be nearer the real one than the gap without.", "r²SCAN+rVV10 can choose the wrong magnetic order, or give one to a crystal that really has none."], "caution": "Some of these results are doubtful; see the notes after them.", "structure": {"cell": {"a": 8.042, "c": 22.028}, "sites": [["K", "9d", 0.5, 0, 0.5], ["Y", "9e", 0.5, 0, 0], ["Pa", "3a", 0, 0, 0], ["S", "6c", 0, 0, 0.2659], ["S", "18h", 0.1659, 0.8341, 0.0669]], "relaxed_in": "r²SCAN+rVV10", "before_relaxation": {"source": "a calculated one from the Alexandria database", "space_group": "R-3m", "cell": {"a": 8.087, "c": 22.446}, "sites": [["K", "9d", 0.5, 0, 0.5], ["Y", "9e", 0.5, 0, 0], ["Pa", "3a", 0, 0, 0], ["S", "6c", 0, 0, 0.2666], ["S", "18h", 0.1647, 0.8353, 0.0655]]}}, "values": {"formation_energy_eV_per_atom": -2.131, "energy_above_hull_meV_per_atom": 21, "cohesive_energy_eV_per_atom": 5.28, "band_gap_eV": 0.5, "gap_is_direct": true, "least_direct_gap_eV": 0.5, "density_g_per_cm3": 3.52, "volume_Å3_per_atom": 27.41, "magnetic_order": "ferromagnetic", "kind_of_order_is_decided_in_this_method": false, "net_moment_μB_per_formula_unit": 1.0, "formation_energy_with_spin_orbit_eV_per_atom": -2.131, "band_gap_with_spin_orbit_eV": 0.37, "dimensions_of_bonding": 3, "is_polar": false, "nearest_neighbours_Å": {"Pa–S": 2.74, "Y–S": 2.75, "K–S": 3.19}, "neighbours": {"K": "6 S at 3.19 Å [KS₆ octahedron, angles 78 to 102°]", "Y": "6 S (4 at 2.75 and 2 at 2.76 Å) [YS₆ octahedron, angles 86 to 94°]", "Pa": "6 S at 2.74 Å [PaS₆ octahedron, angles 86 to 94°]", "S1": "3 Y at 2.76 Å and 3 K at 3.19 Å", "S2": "1 Pa at 2.74 Å, 2 Y at 2.75 Å and 2 K at 3.19 Å"}, "lowest_mixture_of_other_formulas": [{"formula": "KYS2", "space_group": "R-3m", "share_of_atoms": 0.8, "formation_energy_eV_per_atom": -2.206, "structure_is_from": "the Materials Project"}, {"formula": "PaS2", "space_group": "P-62m", "share_of_atoms": 0.2, "formation_energy_eV_per_atom": -1.935, "structure_is_by_analogy": true}], "energy_above_that_mixture_meV_per_atom": 21}, "notes_on_the_results": {"notes": ["Another state ties with parallel spins, which are shown by convention.", "Through its 6 S, Y shares edges with 4 Y and 2 Pa. Through its 6 S, Pa shares edges with 6 Y. That count leaves out K.", "The magnetic order is undecided, since the lowest states are too close to rank with confidence. The spins lie 8.0 Å or more apart and hardly couple, so they would be paramagnetic at all but the lowest temperatures.", "The gap depends on the order: in r²SCAN+rVV10 and on the same k-points, another state, with opposed spins and no net moment, has a gap that is 0.06 eV wider.", "The band gap is direct, at Γ. Both edges of the gap belong to the majority spin. r²SCAN puts the filled 5f levels of protactinium too high and the empty ones too low, so the real gap may be much wider than r²SCAN's.", "Spin–orbit coupling changes the gap by at most a third, and on average narrows the direct gaps by under a third of the least one, so the bands are taken not to be inverted by it."]}, "run_times": {"relaxation_and_ground_state": ["The learned potential PET-MAD, first guess at the structure, which DFT may not use (15 atoms): 11 s on 4 vCPUs (AMD EPYC).", "r²SCAN+rVV10 single point, 2 runs (15 atoms): 11 s (4×4×4 k-mesh, light settings) and 17 s (25 k-points, spin-polarised) on 4 vCPUs (Intel Xeon).", "r²SCAN+rVV10 single point, 7 runs (spin-polarised): from 6 s (15 atoms, 4×4×4 k-mesh, light settings) to 64 s (30 atoms, 64 k-points) on 16 vCPUs, summing to 3.2 min.", "r²SCAN+rVV10 relaxation (15 atoms, 4×4×4 k-mesh, spin-polarised, 5 steps): 13 s on 16 vCPUs (AMD EPYC).", "r²SCAN+rVV10 single point with band energies, 3 runs (15 atoms, spin-polarised): from 6 s (3×3×3 k-mesh, bands at 10 k-points) to 21 s (128 k-points, bands at 50 k-points) on 16 vCPUs (Intel Xeon), summing to 35 s.", "r²SCAN+rVV10+SOC single point with band energies, 2 runs (15 atoms, 3×3×3 k-mesh): 10 s (bands at 10 k-points) and 28 s (with a search for the band edges over many further k-points) on 16 vCPUs.", "Together these used 77 vCPU-minutes."]}}